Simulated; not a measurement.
{"formula": "Ba8RhPtAg2", "space_group": "P2/m", "property": "electric field gradients and quadrupole couplings", "method": {"name": "r²SCAN", "program": "dft", "known_error": "These runs use's own PAW data, which differ from the ground state's."}, "notes": ["The gradients are for atoms at rest. Vzz is the tensor's principal value of largest size. A coupling is the size of eQVzz/h, for the isotope's tabulated quadrupole moment Q (Stone, IAEA, INDC(NDS)-0833, 2021). A site's number counts its element's sites in the structure's order.", "Spin–orbit coupling is left out, which can move the gradients at and beside Pt. In our tests it moved some heavy elements' by next to nothing, and Bi's in Bi₂Se₃ by over half.", "At Ba1, Ba2, Ba3, Rh and Ag, a coarser mesh of k-points may change the gradient by up to a quarter, or by 0.04 × 10²¹ V/m² where it is small.", "We haven't compared a gradient at Pt with measurement, so the known error doesn't cover it."], "values": {"sites": {"Ba1": {"Vzz_1e21_V_per_m2": -3.75, "asymmetry": 0.69, "isotope": "137Ba", "quadrupole_coupling_size_MHz": 21.4, "highest_NQR_line_MHz": 11.5}, "Ba2": {"Vzz_1e21_V_per_m2": -4.58, "asymmetry": 0.64, "isotope": "137Ba", "quadrupole_coupling_size_MHz": 26.1, "highest_NQR_line_MHz": 13.9}, "Ba3": {"Vzz_1e21_V_per_m2": 5.64, "asymmetry": 0.14, "isotope": "137Ba", "quadrupole_coupling_size_MHz": 32.2, "highest_NQR_line_MHz": 16.1}, "Rh": {"Vzz_1e21_V_per_m2": -3.22, "asymmetry": 0.39}, "Pt": {"Vzz_1e21_V_per_m2": -9.15, "asymmetry": 0.28, "Vzz_axis": "at 87° to its shortest bond (to Ba)"}, "Ag": {"Vzz_1e21_V_per_m2": 2.66, "asymmetry": 0.61}}}, "structure": {"cell": {"a": 7.673, "b": 9.441, "c": 7.771, "beta": 90.53}, "sites": [["Ba", "2m", 0.26, 0, 0.2964], ["Ba", "2n", 0.2688, 0.5, 0.3036], ["Ba", "4o", 0.2054, 0.2451, 0.8267], ["Rh", "1a", 0, 0, 0], ["Pt", "1b", 0, 0.5, 0], ["Ag", "2l", 0.5, 0.2464, 0.5]], "relaxed_in": "r²SCAN", "starting_structure": "a calculated one from the Alexandria database"}, "ground_state": {"method": "r²SCAN", "program": "dft", "energy_above_hull_meV_per_atom": 29, "magnetic_order": "none"}, "notes_on_the_results": {"notes": ["By Löwdin's projections in the DFT code, Pt's d orbitals hold 9.20 electrons, and dxy + dx²−y² − (dxz + dyz)/2 − dz² is −0.04, with z along the axis of Vzz. These counts move charge from anions to cations, so they compare only between sites with like neighbours, and to about 0.03 electron. A positive imbalance makes Vzz more positive, but uneven p orbitals, which aren't counted, often outweigh it.", "The gradient at Pt is what is left of large parts that cancel."]}, "run_times": {"this_property": ["r²SCAN single point with electric field gradients (12 atoms, 360 k-points): 27 s on 16 vCPUs (Intel Xeon).", "r²SCAN single point with electric field gradients on a coarser k-mesh as a check (12 atoms, 160 k-points): 1.8 min on 4 vCPUs (Intel Xeon).", "r²SCAN single point (12 atoms, 160 k-points): 28 s on 16 vCPUs (AMD EPYC).", "Together these used 22 vCPU-minutes."]}}